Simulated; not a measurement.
{"material": "amorphous SiO₂/largely crystalline HfO₂ with an oxide layer of Ta", "family": "dipole layers between amorphous silica and largely crystalline hafnia", "design": {"dopant": "Ta", "codopant": null, "share": 50}, "added_cations_1e14_per_cm2": {"Ta": 7.26}, "method": "Learned potentials made this structure. NEP89 quenched the two films, and PET-MAD relaxed them, and then, with every mass set to 25 u, melted the middle of the stack at 5000 K, held it at 3200 K for 4.5 ps, cooled it to 1400 K in 9 ps and then to 100 K, and relaxed it. r²SCAN at 500 eV (PAW, Γ point, dipole correction) then relaxed it for up to 12 steps, towards 0.12 eV/Å. Atoms tagged 0 stayed where the potentials put them, and those tagged 2 moved as one body. The undoped stacks' and crystalline oxides' values were calculated beforehand in the DFT code, with the same PAW files. A threshold shift is the vacuum step of a blank, which is the same stack with a layer of HfO₂, less this stack's.", "check_against_measurements": "This method missed its check: for six elements, differences between mean shifts were 0.32 V off, where 0.25 was allowed and predicting no change gives 0.44. That supports a large change's direction, and not its size. The other quantities are unchecked.", "limits": "There is no silicon channel, gate metal or fixed charge, and the layer was put at the interface by hand. The potentials have no explicit long-range electrostatics. PET-MAD's energies favour large dipoles more than r²SCAN's do, so it probably exaggerates differences between layers. The slab's free faces can set its gap. The melt's height is fixed by an assumed volume for each oxide, which the added thickness mostly repeats.", "note": "This is one small glass. Its step scatters from glass to glass by 0.6 to 1.2 V, depending on the layer, so only the mean of many is a prediction. A state's shares are as the DFT code divides it among the atoms, and another division would give other shares.", "zero_of_the_shifts": "The blank only adds HfO₂ to HfO₂, which should shift nothing, yet its vacuum step lies 0.26 ± 0.05 V from that of the stack with no layer, for an unknown cause. So the zero of these shifts is unsure by about that much, and those from the blank were mostly more negative than the measured ones. This layer's mean shift is negative from the blank and positive from the stack with no layer, so the calculation doesn't show which way it moves a threshold.", "threshold_shift_of_all_cells_V": {"mean": -0.119, "standard_error": 0.067, "cells": 127, "mean_from_the_stack_with_no_layer": 0.142}, "r2SCAN": {"vacuum_step_hafnia_less_silica_eV": -2.033, "slab_gap_eV": 3.77, "highest_filled_state_shares": {"Si": 0.03, "O": 0.96, "Hf": 0.01, "Ta": 0.0}, "lowest_empty_state_shares": {"Si": 0.0, "O": 0.44, "Hf": 0.39, "Ta": 0.18}, "threshold_shift_V": 0.785, "largest_force_left_eV_per_angstrom": 2.28, "dopants": {"Ta": {"effective_coordination_number": 4.73, "oxygen_bond_angstrom": 1.92, "share_of_its_oxygens_on_Si": 0.22, "share_of_its_oxygens_on_Hf": 0.72}}, "Si_O_Si_bridges": 43, "oxygens_on_one_Si": 10, "O_O_bonds": 0}, "structure_from_the_learned_potentials": {"cell_angstrom": [10.5, 10.5, 30.0], "elements": "Si O O O O O O Si O Si O O Si O Si Si O O O O O O O Si O Si Si Si O Si O O Si O Si O O O Si Si O O O O O O Si Si O O O O O O Si Si O O O O O Si Si O O O O Si O Si O Si Hf O O Hf O O Hf Hf Hf O O Hf O O Hf O O O O O O Hf Hf O O Hf O O O O O O O O Hf O O Hf O O Hf Hf O O Hf O O O O O O Hf O Hf O O O Hf O O O Hf Hf Hf Hf O O O O O Hf Hf Ta O O O O Ta O Ta Ta O O O O O O Ta O Ta Ta O Ta O O O O O O O", "tags": "1110101010101110100110010101011000111110100101100001110011010011010000012111122211122211212122121112111211122212212212112221211112122121212122221111111111111111111111111111", "positions_angstrom": [[2.225, 1.961, 13.681], [2.541, 9.729, 11.357], [0.486, 6.026, 13.688], [4.388, 4.452, 6.287], [1.884, 7.298, 20.906], [7.135, 4.186, 6.22], [1.538, 4.694, 11.592], [8.097, 5.47, 6.596], [5.453, 3.01, 11.995], [2.338, 1.19, 6.031], [6.398, 1.441, 10.01], [5.652, 2.505, 7.664], [6.182, 7.841, 9.773], [7.14, 6.564, 9.985], [8.895, 4.141, 11.656], [0.326, 8.301, 8.656], [8.203, 7.781, 12.195], [5.387, 7.601, 8.265], [7.51, 8.94, 7.198], [7.175, 1.193, 12.557], [3.142, 7.018, 10.773], [2.685, 3.723, 7.999], [7.8, 0.941, 7.789], [1.044, 3.125, 11.438], [9.202, 10.196, 5.643], [5.96, 1.563, 11.57], [0.176, 9.542, 5.974], [0.582, 5.966, 12.095], [9.549, 5.746, 5.895], [3.216, 0.671, 11.093], [4.87, 5.492, 12.1], [5.148, 8.707, 6.003], [6.307, 1.23, 8.436], [0.181, 9.492, 7.588], [2.096, 8.237, 10.846], [5.345, 7.97, 11.149], [9.667, 8.364, 9.797], [0.897, 7.514, 11.664], [7.351, 5.132, 9.324], [5.132, 10.328, 6.259], [7.763, 9.634, 14.064], [1.743, 5.409, 6.059], [5.978, 4.854, 8.501], [9.935, 2.902, 11.44], [0.517, 6.892, 7.866], [3.333, 1.444, 9.675], [4.301, 6.973, 11.895], [0.481, 6.482, 6.292], [0.49, 7.967, 5.506], [2.345, 2.781, 5.574], [3.814, 0.568, 5.714], [7.234, 9.083, 10.018], [1.738, 8.58, 9.33], [9.661, 5.557, 11.408], [2.765, 4.144, 6.429], [6.256, 7.944, 6.934], [7.747, 4.087, 10.5], [3.654, 7.633, 13.238], [8.501, 5.274, 8.171], [4.667, 0.571, 11.769], [6.557, 0.323, 5.596], [7.849, 10.387, 6.527], [8.414, 0.335, 13.141], [9.076, 10.123, 11.797], [1.267, 0.123, 5.402], [1.203, 2.776, 9.836], [5.297, 0.058, 7.885], [2.272, 2.344, 8.745], [1.971, 1.234, 7.615], [5.749, 4.013, 7.11], [7.004, 6.656, 6.316], [8.582, 8.814, 10.935], [9.969, 2.227, 24.163], [1.662, 0.322, 20.722], [3.172, 8.719, 18.708], [6.25, 5.893, 20.389], [3.652, 2.585, 14.004], [3.571, 3.976, 24.59], [2.129, 7.475, 23.068], [4.72, 5.724, 24.156], [0.156, 6.807, 15.495], [7.138, 7.869, 16.226], [1.852, 3.991, 21.024], [9.967, 5.726, 24.172], [5.969, 5.725, 22.571], [6.011, 0.474, 24.537], [6.103, 2.08, 20.331], [2.201, 1.769, 11.946], [8.82, 7.478, 24.598], [6.788, 0.635, 16.092], [8.823, 0.483, 24.598], [5.998, 6.896, 14.22], [8.82, 3.975, 24.593], [4.718, 9.222, 24.162], [5.954, 9.323, 20.458], [0.719, 9.22, 22.586], [1.937, 5.88, 18.76], [1.152, 3.594, 17.33], [4.751, 7.572, 20.647], [0.762, 3.978, 24.536], [9.567, 9.011, 19.35], [4.503, 8.677, 15.722], [6.856, 3.994, 20.863], [3.247, 9.223, 22.774], [3.593, 5.236, 14.389], [4.502, 5.575, 19.308], [5.932, 9.467, 16.782], [8.498, 2.228, 22.774], [0.763, 0.477, 24.536], [7.384, 7.477, 23.064], [0.112, 3.849, 19.14], [3.571, 7.475, 24.588], [9.97, 9.226, 24.173], [0.902, 2.32, 20.336], [8.497, 9.229, 22.787], [3.243, 5.725, 22.773], [6.736, 5.723, 16.084], [0.726, 2.226, 22.58], [0.177, 4.749, 16.004], [7.17, 0.37, 21.007], [0.717, 5.73, 22.584], [3.25, 2.224, 22.779], [6.012, 3.982, 24.536], [10.271, 9.986, 20.814], [3.572, 0.473, 24.592], [0.675, 5.539, 20.296], [9.726, 1.262, 20.439], [6.786, 8.943, 18.646], [3.063, 3.816, 16.871], [7.385, 0.478, 23.07], [7.289, 7.568, 20.924], [8.496, 5.728, 22.783], [6.011, 7.471, 24.532], [9.802, 3.302, 14.624], [7.382, 3.978, 23.064], [3.1, 0.304, 18.651], [4.718, 2.225, 24.169], [8.584, 6.363, 14.861], [5.972, 2.231, 22.586], [4.669, 2.921, 19.181], [0.761, 7.477, 24.546], [5.972, 9.221, 22.579], [2.133, 3.974, 23.064], [2.134, 0.474, 23.065], [3.2, 7.137, 19.561], [9.432, 0.471, 17.02], [4.818, 6.073, 16.621], [8.563, 3.994, 13.229], [1.956, 2.036, 18.663], [4.808, 4.115, 13.464], [6.193, 4.355, 14.631], [7.982, 1.63, 17.057], [0.514, 0.104, 15.827], [2.105, 7.118, 15.868], [10.488, 8.888, 15.244], [9.459, 6.408, 19.949], [9.608, 7.067, 17.301], [8.472, 3.166, 16.144], [1.677, 10.295, 17.182], [7.614, 7.742, 14.022], [7.321, 1.874, 18.778], [3.767, 7.044, 15.078], [4.563, 4.26, 17.853], [4.669, 0.371, 20.21], [8.538, 7.502, 18.688], [4.597, 0.302, 17.524], [1.797, 0.599, 14.399], [6.228, 3.986, 17.176], [0.587, 2.206, 16.06], [9.398, 1.21, 14.119], [7.112, 6.15, 18.54], [1.018, 3.043, 13.457]]}, "structure_after_r2SCAN": {"cell_angstrom": [10.5, 10.5, 30.0], "elements": "Si O O O O O O Si O Si O O Si O Si Si O O O O O O O Si O Si Si Si O Si O O Si O Si O O O Si Si O O O O O O Si Si O O O O O O Si Si O O O O O Si Si O O O O Si O Si O Si Hf O O Hf O O Hf Hf Hf O O Hf O O Hf O O O O O O Hf Hf O O Hf O O O O O O O O Hf O O Hf O O Hf Hf O O Hf O O O O O O Hf O Hf O O O Hf O O O Hf Hf Hf Hf O O O O O Hf Hf Ta O O O O Ta O Ta Ta O O O O O O Ta O Ta Ta O Ta O O O O O O O", "tags": "1110101010101110100110010101011000111110100101100001110011010011010000012111122211122211212122121112111211122212212212112221211112122121212122221111111111111111111111111111", "positions_angstrom": [[2.13, 2.064, 13.608], [2.492, 9.748, 11.394], [0.366, 5.72, 13.66], [4.388, 4.452, 6.287], [1.572, 7.409, 20.606], [7.135, 4.186, 6.22], [1.534, 4.737, 11.445], [8.097, 5.47, 6.596], [5.138, 3.07, 11.709], [2.338, 1.19, 6.031], [6.388, 1.428, 10.002], [5.652, 2.505, 7.664], [6.226, 7.909, 9.709], [7.163, 6.628, 9.967], [8.85, 4.23, 11.578], [0.326, 8.301, 8.656], [8.328, 7.954, 12.248], [5.387, 7.601, 8.265], [7.51, 8.94, 7.198], [7.055, 1.471, 12.534], [3.123, 7.038, 10.776], [2.685, 3.723, 7.999], [7.8, 0.941, 7.789], [0.966, 3.163, 11.373], [9.202, 10.196, 5.643], [5.843, 1.648, 11.5], [0.176, 9.542, 5.974], [0.556, 5.953, 12.027], [9.549, 5.746, 5.895], [3.176, 0.682, 11.099], [5.012, 5.638, 11.99], [5.148, 8.707, 6.003], [6.307, 1.23, 8.436], [0.181, 9.492, 7.588], [2.075, 8.252, 10.893], [5.329, 8.129, 11.02], [9.708, 8.408, 9.842], [0.944, 7.539, 11.845], [7.332, 5.184, 9.31], [5.132, 10.328, 6.259], [7.595, 9.864, 13.958], [1.743, 5.409, 6.059], [5.978, 4.854, 8.501], [9.854, 2.988, 11.319], [0.517, 6.892, 7.866], [3.32, 1.44, 9.68], [4.375, 7.089, 11.785], [0.481, 6.482, 6.292], [0.49, 7.967, 5.506], [2.345, 2.781, 5.574], [3.814, 0.568, 5.714], [7.278, 9.14, 9.958], [1.714, 8.568, 9.377], [9.654, 5.632, 11.268], [2.765, 4.144, 6.429], [6.256, 7.944, 6.934], [7.652, 4.144, 10.501], [3.834, 7.781, 13.149], [8.501, 5.274, 8.171], [4.631, 0.575, 11.776], [6.557, 0.323, 5.596], [7.849, 10.387, 6.527], [8.284, 0.548, 13.038], [8.943, 10.346, 11.691], [1.267, 0.123, 5.402], [1.162, 2.748, 9.797], [5.297, 0.058, 7.885], [2.272, 2.344, 8.745], [1.971, 1.234, 7.615], [5.749, 4.013, 7.11], [7.004, 6.656, 6.316], [8.594, 8.94, 10.918], [9.635, 2.368, 23.878], [1.332, 0.393, 20.391], [2.806, 8.829, 18.483], [6.098, 6.083, 20.032], [3.548, 2.713, 13.916], [3.237, 4.117, 24.305], [1.795, 7.616, 22.783], [4.386, 5.866, 23.871], [0.246, 7.157, 15.351], [7.503, 8.4, 16.212], [1.523, 4.101, 20.772], [9.634, 5.868, 23.887], [5.635, 5.866, 22.286], [5.677, 0.615, 24.252], [5.872, 2.238, 20.071], [2.144, 1.779, 11.91], [8.486, 7.619, 24.314], [6.525, 1.194, 15.816], [8.489, 0.624, 24.313], [6.215, 7.017, 14.242], [8.487, 4.116, 24.308], [4.384, 9.363, 23.877], [5.627, 9.478, 20.183], [0.385, 9.361, 22.302], [1.697, 5.858, 18.511], [1.095, 3.82, 17.298], [4.44, 7.709, 20.337], [0.428, 4.119, 24.251], [9.206, 9.325, 18.857], [4.691, 8.757, 15.542], [6.622, 4.169, 20.591], [2.913, 9.364, 22.489], [3.539, 5.39, 14.136], [4.352, 5.765, 18.924], [5.87, 9.902, 16.528], [8.164, 2.369, 22.489], [0.429, 0.618, 24.252], [7.05, 7.618, 22.78], [-0.232, 3.936, 18.936], [3.237, 7.616, 24.304], [9.636, 9.367, 23.889], [0.573, 2.426, 20.107], [8.164, 9.37, 22.502], [2.909, 5.866, 22.488], [6.872, 5.498, 15.703], [0.392, 2.367, 22.296], [0.306, 5.209, 16.101], [6.838, 0.5, 20.737], [0.383, 5.871, 22.3], [2.916, 2.365, 22.495], [5.678, 4.123, 24.252], [9.959, 10.027, 20.46], [3.238, 0.614, 24.308], [0.302, 5.688, 20.046], [9.415, 1.31, 20.286], [6.438, 9.186, 18.367], [2.99, 3.932, 16.656], [7.052, 0.619, 22.785], [6.979, 7.738, 20.669], [8.162, 5.869, 22.499], [5.677, 7.612, 24.248], [10.027, 4.073, 14.526], [7.048, 4.119, 22.78], [2.781, 0.418, 18.346], [4.384, 2.366, 23.884], [8.677, 6.471, 14.884], [5.638, 2.372, 22.301], [4.516, 3.138, 18.926], [0.428, 7.618, 24.261], [5.638, 9.362, 22.295], [1.799, 4.116, 22.779], [1.801, 0.615, 22.781], [2.907, 7.214, 19.279], [9.116, 1.03, 16.702], [4.934, 6.029, 16.312], [8.553, 4.196, 13.153], [1.783, 2.226, 18.507], [4.696, 4.191, 13.226], [6.136, 4.307, 14.328], [7.662, 2.232, 16.778], [0.111, 0.423, 15.583], [2.194, 7.399, 15.629], [10.176, 9.125, 14.93], [9.27, 6.754, 19.514], [9.771, 7.464, 17.067], [8.458, 3.823, 15.898], [1.192, 10.512, 17.047], [7.76, 7.998, 14.097], [7.151, 2.044, 18.555], [3.897, 7.144, 14.941], [4.511, 4.398, 17.53], [4.374, 0.542, 19.882], [8.314, 7.846, 18.079], [4.289, 0.418, 17.195], [1.648, 0.774, 14.394], [6.185, 3.862, 16.886], [0.452, 2.629, 15.826], [9.353, 1.306, 13.969], [7.024, 6.311, 18.19], [0.953, 3.163, 13.271]]}, "run_times": ["melt and quench of 2 cells with the learned potential PET-MAD, 64 runs (172 atoms): 2,169 to 5,211 s each on 4 vCPUs (AMD EPYC, Intel Xeon).", "r²SCAN relaxation, 128 runs (172 atoms): 123 to 933 s each on 16 vCPUs (AMD EPYC, Intel Xeon).", "HSE06 single point, 4 runs (172 atoms): 501 to 856 s each on 16 vCPUs (AMD EPYC, Intel Xeon)."]}